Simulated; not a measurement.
{"material": "amorphous TiO₂ on InGaSb₂", "family": "amorphous insulators on silicon, germanium and other cubic channels", "design": {"channel": "InGaSb2", "host": "Ti", "guest": null, "share": 0.4, "nitrogen": 0}, "what": "band alignment of amorphous TiO₂ and InGaSb₂(001), as the mean of 10 stacks", "method": "A stack is periodic, with two abrupt interfaces on InGaSb₂(001), and has no native oxide, interlayer or hydrogen. No fixed charge is added. Both of the channel's faces end in Ga and In. The insulator has just enough extra anions to take the electrons of the faces' cut bonds. The channel is an unstrained, ordered cell of eight atoms, and not a random alloy. The insulator was melted and quenched between the faces by the learned potential PET-MAD, with every mass set to 25 u, under restraints that keep the channel whole, its back bonds free of anions, the anions apart and the film unpolarised. Then r²SCAN relaxed it for up to about eight steps at one k-point, with the channel's inner planes held, and lined up the two sides by the potentials at their atoms. The insulator's edges are medians over 6 cells of the glass alone, which PET-MAD quenched and r²SCAN relaxed. They are from PBE0 with 1/ε∞ of exact exchange, in one snapshot of PET-MAD's zero-point and 300 K vibrations. The channel's edges are HSE06's at r²SCAN's lattice, with the valence edge raised as spin–orbit coupling raises r²SCAN's. The code is our DFT code, but for the channel's lattice and spin–orbit shift and the glass's ε∞, which are VASP's. VASP is version 6.6.1, in our patched build r9 for the channel, and our patched build r10 for the permittivity. Stacks and cells of the glass are tested by their structures, with limits of our own, and those that fail are left out of the means. A stack fails if no chain of bonds leads through its insulator, if it holds a molecule of N₂, or if it partly crystallised. A cell of the glass fails for either of the last two reasons, and also counts as partly crystallised if neighbouring cations' bond-order vectors q₆ overlap by over 0.5 on average. One with a bond between two anions is also run in r²SCAN on 2×2×2 k-points, and fails unless it has a gap of at least 0.5 eV there. Any that fail several tests are counted under only one. The method's own check against measurements was made without these tests. In 4 of the 6 cells of the glass that count, the conduction edge passes over a different number of empty levels in the snapshot than at rest, so its shift with the vibrations is partly a change of level. PET-MAD gives forces in two ways, as the gradient of its energy and by a quicker direct prediction, which needn't agree with it. The glass alone was quenched with the gradient. The stacks, and the glasses in the method's own check against measurements, were quenched with the direct forces. On average, the middles of the stacks' films are 94% as dense as the glass. The optical permittivity is from r²SCAN in VASP.", "check_against_measurements": {"summary": "This method failed its check, against internal photoemission from one group on 12 channels and photoemission from seven groups on silicon. Between channels, a change in the insulator's conduction edge over the channel's valence edge was 0.68 eV off (root mean square), where 0.5 was allowed and predicting no change gives 0.70. A change of insulator was 0.69 eV off for electrons, against 0.64, and 0.87 for holes, against 0.92. Without silica, both were about twice as far off as predicting no change. Against internal photoemission, the conduction edges of insulators other than silica lay 0.5 eV too low on silicon, on average, and 0.5 eV too high on germanium. Barriers for holes were 0.7 eV too high on average, and Al₂O₃'s and HfO₂'s on silicon 0.9 to 2.3 eV too high. Nine of the alloy channels weren't compared, SiGe among them. The channel's gap, which the barrier for electrons subtracts, is unchecked, as are the density, the permittivity and the bonds.", "properties": {}}, "caveats": ["The potential feels no long-range field, and it sets where the ions near the interface end up, and so the interface's dipole. Melting eight pairs again in r²SCAN moved their mean barriers by up to 0.7 eV, and the standard errors leave that out.", "A stack has a gap if r²SCAN gives it over 0.3 eV at its one k-point. The others are averaged in, and the mean is unsound if they are the majority.", "By our own rule, a cell is partly crystallised if its cations' strongest Bragg peak is over half a perfect crystal's. Glassy ones have 0.15 to 0.4 of it, and some lie between.", "The hybrid's gaps of these glasses can miss those of real films by about 2 eV either way. Silica's is 9.9 eV against a measured 8.9 (Afanas'ev and Stesmans, 2000)."], "caution": "Some of these results are doubtful; see the notes after them.", "percent_of_stacks_with_a_gap": 100.0, "channel_gap_ev": 0.12, "values": {"electron_barrier_ev": 1.529, "hole_barrier_ev": 3.167, "insulator_gap_ev": 4.816, "density_g_cm3": 3.211, "optical_permittivity": 4.547}, "standard_errors_of_sampling": {"electron_barrier_ev": 0.069, "hole_barrier_ev": 0.083, "insulator_gap_ev": 0.05, "density_g_cm3": 0.07, "optical_permittivity": 0.113}, "standard_deviation_between_stacks_ev": 0.2, "with_the_glass_edges_from": {"r2scan": {"electron_barrier_ev": 0.784, "hole_barrier_ev": 2.414}, "hse06": {"electron_barrier_ev": 1.327, "hole_barrier_ev": 3.053}, "dielectric_dependent_pbe0_at_rest": {"electron_barrier_ev": 1.58, "hole_barrier_ev": 3.287}}, "tests_of_the_structures": {"stacks": {"calculated": 10, "passed": 10}, "cells_of_the_glass": {"calculated": 6, "passed": 6}}, "definitions": "The barrier for holes is the channel's valence edge less the insulator's, and that for electrons is the insulator's conduction edge less the channel's. By our own rule, the glass's valence edge passes over one filled level for every 20 anions, which in oxides usually puts it 0.2 to 0.7 eV under the highest, and with nitrogen can put it further. Its conduction edge passes over up to as many empty levels that are spread over fewer than ten atoms.", "notes_on_the_results": {"caveats": ["The channel has next to no gap in this calculation, and any that the real one has would lower the barrier for electrons."]}, "run_times": ["r²SCAN and HSE06 on the channel's crystal in our DFT code (8 atoms): 296 s on 16 vCPUs (Intel Xeon).", "melt and quench of the insulator on the channel with PET-MAD, 10 runs (268 atoms): 802 to 1,639 s each on 16 vCPUs (AMD EPYC, Intel Xeon).", "r²SCAN relaxation of the stack in our DFT code, 10 runs (268 atoms): 388 to 1,316 s each on 16 vCPUs (AMD EPYC, Intel Xeon).", "melt, quench and vibrations of the glass with PET-MAD, on its energy's gradient, 6 runs (105 atoms): 2,261 to 3,244 s each on 4 vCPUs (Intel Xeon).", "r²SCAN relaxation of the glass in our DFT code, 6 runs (105 atoms): 160 to 539 s each on 16 vCPUs (AMD EPYC).", "levels of the glass in our DFT code, once with HSE06 and twice with dielectric-dependent PBE0, 6 runs (105 atoms): 272 to 1,364 s each on 16 vCPUs (AMD EPYC, Intel Xeon)."]}